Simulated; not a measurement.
{"formula": "Pd3Pt4Al", "space_group": "I4/mmm", "property": "relaxed structure and formation energy", "method": {"name": "r²SCAN", "program": "our DFT code", "known_error": "On alloys and other crystals with few anions or none in our tests, it missed measured formation enthalpies by 0.05 eV per atom and volumes by 1.5% on average. Its competing phases and elements may have used any of our builds. Put on one zero, their energies agreed within 0.13 meV per atom in nine of ten, but about one magnetic run in fifty ended in another state."}, "notes": ["A learned potential took the relaxation's first steps, and DFT finished it. No distortion of lower symmetry was looked for, except any that an order of spins or orbitals brings, so the crystal may be unstable against one.", "The values with spin–orbit coupling rest on a further run, with no atom moved and the spins started along c. All the others leave it out. In our tests on six compounds, our DFT code and VASP differed by 0.01 eV per atom on average in the coupling's effect on the formation energy.", "The hull is built from a list of measured and predicted phases of these elements, in the same method. Most of those were relaxed by a learned potential and then loosely by DFT, which in a few left the potential's cell as it was.", "In our tests the cohesive energies of 22 transition metals missed by 0.4 eV per atom on average, and a compound carries its elements' errors in proportion.", "The states at the Fermi level are averaged over about 0.1 eV.", "A label such as Pd1 counts that element's sites, in the structure's order.", "The formation energy is relative to fcc Pd (ferromagnetic in r²SCAN, unlike the real metal; the moments lower that metal by about 10 meV per Pd atom), fcc Pt and fcc Al.", "Our list of phases has no other structure of this formula, so none was compared."], "caution": "Some of these results are doubtful; see the notes after them.", "structure": {"cell": {"a": 3.905, "c": 15.573}, "sites": [["Pd", "2a", 0, 0, 0], ["Pd", "4e", 0, 0, 0.2475], ["Pt", "8g", 0, 0.5, 0.1205], ["Al", "2b", 0, 0, 0.5]], "relaxed_in": "r²SCAN", "before_relaxation": {"source": "a calculated one from the Alexandria database", "space_group": "I4/mmm", "cell": {"a": 3.924, "c": 15.815}, "sites": [["Pd", "2a", 0, 0, 0], ["Pd", "4e", 0, 0, 0.2476], ["Pt", "8g", 0, 0.5, 0.1205], ["Al", "2b", 0, 0, 0.5]]}}, "values": {"formation_energy_eV_per_atom": -0.382, "energy_above_hull_meV_per_atom": 4, "cohesive_energy_eV_per_atom": 5.21, "band_gap_eV": 0.0, "states_at_fermi_level_per_eV_per_atom": 1.06, "unenhanced_sommerfeld_coefficient_mJ_per_K2_per_mol_of_atoms": 2.5, "density_g_per_cm3": 15.76, "volume_Å3_per_atom": 14.84, "magnetic_order": "ferromagnetic", "kind_of_order_is_decided_in_this_method": false, "net_moment_μB_per_formula_unit": 0.55, "formation_energy_with_spin_orbit_eV_per_atom": -0.371, "band_gap_with_spin_orbit_eV": 0.0, "dimensions_of_bonding": 3, "is_polar": false, "nearest_neighbours_Å": {"Pd–Pt": 2.71, "Pt–Al": 2.71, "Pd–Pd": 2.76}, "neighbours": {"Pd1": "8 Pt at 2.71 Å and 4 Al at 2.76 Å [cuboctahedron]", "Pd2": "4 Pd at 2.76 Å and 8 Pt (4 at 2.78 and 4 at 2.83 Å) [cuboctahedron]", "Pt": "6 Pd (2 at 2.71, 2 at 2.78 and 2 at 2.83 Å), 2 Al at 2.71 Å and 4 Pt at 2.76 Å [cuboctahedron]", "Al": "8 Pt at 2.71 Å and 4 Pd at 2.76 Å [cuboctahedron]"}, "shortest_distances_of_other_pairs_Å": {"Al–Al": 3.9}, "lowest_mixture_of_other_formulas": [{"formula": "Pd2Pt5Al", "space_group": "I4/mmm", "share_of_atoms": 0.778, "formation_energy_eV_per_atom": -0.395, "structure_is_by_analogy": true}, {"formula": "Pd5Al", "space_group": "Pnma", "share_of_atoms": 0.167, "formation_energy_eV_per_atom": -0.463, "structure_is_from": "the Materials Project"}, {"formula": "Pd3Pt", "space_group": "Cmmm", "share_of_atoms": 0.056, "formation_energy_eV_per_atom": -0.026, "structure_is_by_analogy": true}], "energy_above_that_mixture_meV_per_atom": 4}, "notes_on_the_results": {"notes": ["The relaxed crystal is itself among the listed phases, one from Alexandria.", "The magnetic order is undecided, since the lowest states are too close to rank with confidence. DFT often gives a metal weak moments that the real one lacks, so this one's may not be real.", "Its states at the Fermi level have no value with spin–orbit coupling, since the ground state and the further runs with it and without it don't all have the same net moment, which may or may not be the coupling's doing.", "The moments vanish in a run with spin–orbit coupling, so the magnetic order that is given may exist only without it."]}, "run_times": {"relaxation_and_ground_state": ["The learned potential PET-MAD, first guess at the structure, which DFT may not use (8 atoms): 11 s on 4 vCPUs (Intel Xeon).", "Our DFT code, r²SCAN single point, 16 runs: from 6 s (8 atoms, 400 k-points, light settings) to 62 s (16 atoms, 200 k-points, spin-polarised, light settings) on 4 vCPUs, summing to 4.4 min.", "Our DFT code, r²SCAN single point (16 atoms, 288 k-points, spin-polarised, light settings): 32 s on 16 vCPUs (Intel Xeon).", "Our DFT code, r²SCAN relaxation (8 atoms, 400 k-points, 6 steps): 59 s on 4 vCPUs (AMD EPYC 7R43).", "Our DFT code, r²SCAN single point with band energies (8 atoms, 800 k-points, bands at 172 k-points, spin-polarised): 29 s on 4 vCPUs (Intel Xeon 6975P-C).", "Our DFT code, r²SCAN single point with density of states (8 atoms, 144 k-points, 1,152-point k-mesh for the density of states, spin-polarised): 24 s on 4 vCPUs (Intel Xeon 6975P-C).", "Our DFT code, r²SCAN+SOC single point with density of states (8 atoms, 144 k-points, 1,152-point k-mesh for the density of states): 2.2 min on 4 vCPUs (AMD EPYC 9R45).", "Our DFT code, r²SCAN+SOC single point with density of states (8 atoms, 144 k-points, 1,152-point k-mesh for the density of states): 2.6 min on 16 vCPUs (AMD EPYC).", "Our DFT code, r²SCAN+SOC single point with density of states (8 atoms, 144 k-points, 1,152-point k-mesh for the density of states): 21 s on 16 vCPUs (AMD EPYC).", "Together these used 90 vCPU-minutes."]}}